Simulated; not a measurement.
{"formula": "CdMnS2", "space_group": "P3m1", "property": "Bader charges", "method": {"name": "r²SCAN, with Bader's analysis of the density", "program": "our DFT code", "known_error": "In our tests on over 100 crystals, our DFT code's and VASP's mean charges of an element differed by 0.01 e in the median, and by about 0.3 e at most, in perchlorates, where our DFT code's match a calculation with all the electrons."}, "notes": ["Sites are numbered by element in the order of the structure's list, and are given only where an element's atoms differ by 0.05 e or more.", "A Bader charge is not an oxidation state: in a salt it's usually smaller, and in an alloy it also counts how the atoms share the space.", "Our own script averages the atoms' charges, and gives any maximum of the density on a bond between two like atoms of a non-metal or metalloid to those atoms.", "The remaining notes are on the crystal's structure and ground state.", "r²SCAN can choose the wrong magnetic order, or give one to a crystal that really has none."], "caution": "The crystal's structure or ground state is in some doubt; see the notes after the results.", "structure": {"cell": {"a": 4.047, "c": 6.617}, "sites": [["Cd", "1a", 0, 0, 0], ["Mn", "1b", "1/3", "2/3", 0.4921], ["S", "1a", 0, 0, 0.3847], ["S", "1b", "1/3", "2/3", 0.857]], "relaxed_in": "r²SCAN", "starting_structure": "a calculated one from the Materials Project"}, "values": {"mean_charges_e": {"Cd": 0.93, "Mn": 1.24, "S": -1.09}, "charges_of_unlike_sites_e": {"S1": -1.16, "S2": -1.01}, "mean_basin_volumes_Å3": {"Cd": 20.0, "Mn": 14.5, "S": 29.7}}, "ground_state": {"method": "r²SCAN", "program": "our DFT code", "energy_above_hull_meV_per_atom": 19, "magnetic_order": "antiferromagnetic"}, "notes_on_the_results": {"notes": ["The remaining notes are on the crystal's structure and ground state.", "A non-collinear magnetic order, of which none was calculated, is likely to be lower.", "In its magnetic order, a distortion strains the crystal by up to 0.2% and shifts atoms by up to 0.01 Å, which is averaged out in the structure that is given.", "Without a U, the gap in r²SCAN of a compound with moments on an open d shell can be several times too narrow."]}, "run_times": {"this_property": ["Our DFT code, r²SCAN single point with Bader charges (16 atoms, 144 k-points, spin-polarised): 1.8 min on 16 vCPUs (Intel Xeon)."]}}